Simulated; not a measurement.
{"formula": "Cs2LiAmI6", "space_group": "Fm-3m", "property": "orbital make-up of the electronic states", "method": {"name": "r²SCAN+rVV10, with Löwdin's projections of the states", "program": "our DFT code", "known_error": "In our tests on 61 crystals, our DFT code and VASP agreed within 0.05 eV on a centre and 1 point on a share nine times in ten, but another choice of orbitals often changes a share by 10 to 60% of itself, and typically moves a centre by 0.1 eV, or by 0.3 for an early metal's d and 0.7 for a metal's p."}, "notes": ["Our DFT code projects the states on free atoms' orbitals, made orthogonal by Löwdin's method, and our own script averages over energy, so counts and shares are approximate.", "A shell's centre is the mean energy of the middle 80% of its filled states, over all its element's atoms, and its marks are the means around their 10% and 90% points. Its count includes its share of the bonds, so a formally empty shell has one too.", "Energies are from the valence-band top, and states are counted down to −12 eV, or −17 for Cs 5p, Am 6d and I 5p. A shell may have gaps between its marks, so its centre is a mean and needn't be a level. Weight in a distant band can pull a mark far out, and the centre too.", "In reality the 5f states of Am are much changed by spin–orbit coupling and by correlation, which are left out, so their figures are only a rough guide.", "The shares of the highest filled and the lowest empty state are means over any states that are degenerate with them. Those within 0.3 eV can differ, since a flatter band nearby can outweigh that state.", "The rest of the states lies in shells that aren't named, such as most elements' outer s, or in no orbital, as between the atoms. Most metals' empty p shells aren't projected on, so their neighbours' counts and shares take in part of that weight.", "The empty d shell of Cs isn't projected on, so the other atoms' shares take in part of that weight.", "The d shell of Am is wide enough to take in part of the neighbours' states, so its weight in the filled states can be too high.", "These states are calculated without spin–orbit coupling, which would split Cs 5p and I 5p, and could mix or swap the make-up of the band edges.", "The remaining notes are on the crystal's structure and ground state.", "Nearly all the compounds of Am from which the hull is built are copies of like elements' compounds, so a missing competing phase is likelier than usual.", "A partly filled 5f shell has several states in r²SCAN, and a calculation can end in one that is up to 0.1 eV per atom above the lowest, with another gap and another ranking of the magnetic orders. In our tests against measurement, r²SCAN bound trivalent americium too weakly, by about 0.8 eV for each Am atom, and tetravalent by 0.4. So it can make americium divalent where it really isn't.", "The ground state's moments on americium are the spins alone, without the orbital moments that spin–orbit coupling brings. In trivalent americium, the usual kind, the orbital moment cancels the spin, so americium may really have no moment.", "r²SCAN puts the filled 5f levels of americium too high and the empty ones too low, so the real gap may be much wider than r²SCAN's, as it was by 1.5 to 2 eV in our tests of three dioxides.", "The ground state's two gaps alone don't show whether spin–orbit coupling has inverted the bands.", "r²SCAN+rVV10 can choose the wrong magnetic order, or give one to a crystal that really has none."], "caution": "The crystal's structure or ground state is in some doubt; see the notes after the results.", "values": {"filled_shells": {"Cs 5p": {"electrons_per_atom": 6.0, "centre_eV": -7.84, "lower_mark_eV": -7.9, "upper_mark_eV": -7.8}, "Am 6d": {"electrons_per_atom": 2.1, "centre_eV": null, "lower_mark_eV": null, "upper_mark_eV": -1.5}, "Am 5f": {"electrons_per_atom": 6.4, "centre_eV": -0.92, "lower_mark_eV": -1.7, "upper_mark_eV": -0.3}, "I 5p": {"electrons_per_atom": 5.4, "centre_eV": -1.64, "lower_mark_eV": -2.8, "upper_mark_eV": -0.6}}, "shares_within_0.3_eV_of_the_valence_band_top_percent": {"Am 5f": 51, "I 5p": 47, "the rest": 2}, "shares_within_0.3_eV_of_the_conduction_band_bottom_percent": {"Am 5f": 75, "I 5p": 24, "the rest": 2}, "shares_of_the_highest_filled_state_percent": {"I 5p": 57, "Am 5f": 42, "the rest": 1}, "shares_of_the_lowest_empty_state_percent": {"Am 5f": 90, "I 5p": 7, "the rest": 2}, "other_spins_edge_below_the_valence_band_top_eV": 0.35, "other_spins_edge_above_the_conduction_band_bottom_eV": 2.88, "top_and_bottom_have_opposite_spins": false}, "structure": {"cell": {"a": 11.96}, "sites": [["Cs", "8c", 0.25, 0.25, 0.25], ["Li", "4a", 0, 0, 0], ["Am", "4b", 0.5, 0.5, 0.5], ["I", "24e", 0.2444, 0, 0]], "relaxed_in": "r²SCAN+rVV10", "starting_structure": "a guess, made by putting other elements into another crystal's structure, with its cell estimated from like compounds, by learned potentials and a fit to DFT's volumes"}, "ground_state": {"method": "r²SCAN+rVV10", "program": "our DFT code", "energy_above_hull_meV_per_atom": 9, "magnetic_order": "ferromagnetic", "kind_of_order_is_decided_in_this_method": false}, "notes_on_the_results": {"notes": ["Part of Am 6d lies far down, among the s bands, which pull its lower mark down to −11.8 eV, and can pull its centre too, which comes out at −3.78 eV, so neither is given as a value.", "The highest energy at which Cs 5p holds most of the states is −7.80 eV, and the next band begins 3.85 eV above that.", "The remaining notes are on the crystal's structure and ground state.", "The magnetic order is undecided, since the lowest states are too close to rank with confidence.", "A distortion to a lower symmetry strains the crystal by up to 1.4% and shifts atoms by up to 0.01 Å, which is averaged out in the structure that is given."]}, "run_times": {"this_property": ["Our DFT code, r²SCAN+rVV10 single point with density of states (10 atoms, 5×5×5 k-mesh, 8×8×8 k-mesh for the density of states, spin-polarised): 36 s on 16 vCPUs (AMD EPYC)."]}}